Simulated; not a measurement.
{"formula": "Zn7P10", "space_group": "Fdd2", "property": "Seebeck coefficient against doping and temperature", "of": {"carriers": "electrons"}, "method": {"name": "Boltzmann equation at a constant relaxation time, on HSE06's bands with spin–orbit coupling, as our own script fitted them to its levels and r²SCAN's", "program": "The DFT code and BoltzTraP2 26.3.1", "known_error": "In our only tests with gaps over 1 eV in r²SCAN, on three oxides and TiCoSb, whose gaps reach 2.2 eV, it fell short of all 14 measured coefficients, typically by a third. Our checks add no k-points between the lines that a note describes, so a value can occasionally be off by several times what they show, above all where many bands cross near an edge, as in a supercell."}, "notes": ["Each mass is that of one parabolic band with as many electrons and the same conductivity or Seebeck coefficient.", "The values without an axis are for grains of all orientations side by side.", "While one sign of carrier conducts, the coefficient depends on how the relaxation time changes with energy, and not on its length. The second set of values has scattering in proportion to the density of states, which in doped crystals missed measurements by more, nearly always falling short, and sometimes had the wrong sign.", "The highest power factor is sought among the dopings of 10¹⁷ to 10²¹ per cm³ that give the coefficient the carriers' own sign, and leave the Fermi level within 0.5 eV of the gap.", "Doping only moves the Fermi level in the static crystal's bands, which is crude at 10²¹ per cm³. Phonon drag and polarons are left out, and whether the crystal can be so doped or so heated isn't calculated.", "The remaining notes are on the crystal's structure and ground state.", "The gap in r²SCAN is typically 20 to 30% too narrow, by our tests."], "structure": {"cell": {"a": 21.507, "b": 26.074, "c": 4.36}, "sites": [["Zn", "8a", 0, 0, 0], ["Zn", "16b", 0.0002, 0.2019, 0.4709], ["Zn", "16b", 0.1117, 0.2896, 0.6666], ["Zn", "16b", 0.1204, 0.4226, 0.2698], ["P", "16b", 0.036, 0.1376, 0.821], ["P", "16b", 0.0416, 0.0611, 0.6375], ["P", "16b", 0.0439, 0.4402, 0.8615], ["P", "16b", 0.0497, 0.3696, 0.5967], ["P", "16b", 0.0798, 0.2482, 0.2149]], "relaxed_in": "r²SCAN", "starting_structure": "a calculated one from the Materials Cloud three-dimensional crystals database, as copied in the data set Massive Atomic Diversity"}, "values": {"net_doping_per_cm3": [1e+18, 1e+19, 1e+20, 1e+21], "seebeck_coefficient_microvolt_per_K": {"300 K": [-488, -297, -139, -34], "600 K": [-602, -405, -218, -73], "900 K": [-663, -465, -271, -108]}, "seebeck_coefficient_with_scattering_by_density_of_states_microvolt_per_K": {"300 K": [-395, -204, -58, -4], "600 K": [-513, -316, -138, -20], "900 K": [-581, -384, -194, -43]}, "seebeck_coefficient_by_axis_microvolt_per_K": {"a": {"300 K": [-467, -274, -112, -47], "600 K": [-571, -374, -188, -84], "900 K": [-642, -444, -253, -116]}, "b": {"300 K": [-484, -294, -140, -24], "600 K": [-601, -404, -217, null], "900 K": [-660, -463, -269, null]}, "c": {"300 K": [-500, -309, -148, -36], "600 K": [-612, -415, -226, -72], "900 K": [-669, -471, -277, -107]}}, "conductivity_over_relaxation_time_1e18_per_ohm_m_s": {"300 K": [0.057, 0.56, 5.0, 26], "600 K": [0.043, 0.42, 3.9, 25], "900 K": [0.033, 0.33, 3.1, 23]}, "conductivity_over_relaxation_time_by_axis_1e18_per_ohm_m_s": {"a": {"300 K": [0.038, 0.37, 2.8, 7.8], "600 K": [0.023, 0.22, 1.9, 9.1], "900 K": [0.015, 0.15, 1.4, 8.9]}, "b": {"300 K": [0.044, 0.43, 3.7, 19], "600 K": [0.032, 0.32, 3.0, null], "900 K": [0.025, 0.25, 2.4, null]}, "c": {"300 K": [0.09, 0.89, 8.4, 53], "600 K": [0.073, 0.72, 6.8, 47], "900 K": [0.059, 0.59, 5.6, 42]}}, "fermi_level_above_the_conduction_band_bottom_eV": {"300 K": [-0.08, -0.01, 0.07, 0.25], "600 K": [-0.23, -0.11, 0.02, 0.23], "900 K": [-0.41, -0.23, -0.04, 0.2]}, "conductivity_mass_in_electron_masses": {"300 K": [0.49, 0.5, 0.57, 1.1], "600 K": [0.66, 0.67, 0.72, 1.1], "900 K": [0.85, 0.86, 0.9, 1.3]}, "seebeck_mass_in_electron_masses": {"300 K": [0.96, 1.0, 1.2, 1.1], "600 K": [1.2, 1.2, 1.2, 1.3], "900 K": [1.2, 1.2, 1.3, 1.3]}, "highest_power_factor_over_relaxation_time_1e10_W_per_m_K2_s": {"300 K": 9.6, "600 K": 20, "900 K": 30}, "doping_at_that_power_factor_per_cm3": {"300 K": 1e+20, "600 K": 2e+20, "900 K": 4e+20}, "seebeck_coefficient_at_that_power_factor_microvolt_per_K": {"300 K": -132, "600 K": -164, "900 K": -166}, "gap_of_these_bands_eV": 2.11}, "ground_state": {"method": "r²SCAN", "program": "dft", "energy_above_hull_meV_per_atom": 71, "magnetic_order": "none"}, "notes_on_the_results": {"notes": ["The bands are r²SCAN's, corrected by a fit to HSE06's own levels at 36 k-points. Near the edges the fit misses a point that is left out of it by about 5 meV, on average.", "The bands have a gap of 2.11 eV.", "The sums count the calculated bands' states within 1.2 eV of the band edges, with BoltzTraP2's limit on the Fermi function's argument (fd._FD_XMAX) set to 60. For the second set, our script finds the mean squared velocity at each energy in bins of 0.005 meV, on up to eight randomly shifted k-meshes.", "BoltzTraP2 interpolated the bands from 279 k-points that symmetry leaves distinct, and misses further points near the edges by about 2 meV. The crystal's lattice planes lie up to 13.0 Å apart, so each k-point near a band edge was put on a line of 12 across the zone, at right angles to those planes. As a check, the sums were repeated with lines of half as many, and with a Fourier series that is smoother from one line to the next, each time with other random shifts. That changes the given tables of Seebeck coefficients and conductivities by 5% or less, with a coefficient's size taken as at least 86 μV/K and at most 500. Any that it changes by over 5%, or doesn't give, is null, as is an axis's coefficient wherever its conductivity is. So is any mass or power factor that rests on one, or itself changes by over 10%, or whose best doping isn't settled."]}, "run_times": {"this_property": ["r²SCAN+SOC single point with band energies, 6 runs (34 atoms, 24 k-points): from 38 s (bands at 17 k-points) to 5.0 min (bands at 45 k-points) on 16 vCPUs, summing to 16 min.", "Gaussian-process model of a hybrid's correction to the bands, 3 runs: 1 to 2 s each on 4 vCPUs (Intel Xeon), summing to 5 s.", "HSE06+SOC single point with band energies, 5 runs (34 atoms, 10 k-points, bands at 6 k-points, light settings): 3.7 to 13 min each on 32 vCPUs, summing to 38 min.", "r²SCAN+SOC single point with band energies, 3 runs (34 atoms, 24 k-points): from 2.9 min (bands at 50 k-points) to 5.4 min (bands at 51 k-points) on 16 vCPUs (Intel Xeon), summing to 12 min.", "BoltzTraP2, band interpolation and Boltzmann transport, 3 runs (34 atoms, 48 bands): from 26 s to 29 s (both of those: 279 irreducible k-points) on 4 vCPUs (AMD EPYC), summing to 82 s.", "Together these used 28 vCPU-hours."]}}